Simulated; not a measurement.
{"formula": "Ba5AlMo2O11", "space_group": "Pnma", "property": "effective masses", "method": {"name": "r²SCAN+U without spin–orbit coupling or phonons, as the bare bands' conductivity masses, averaged over each edge's carriers at 300 K", "program": "The DFT code and BoltzTraP2 26.3.1"}, "notes": ["A carrier's mass is the harmonic mean over directions.", "The distance to the next band is the least at one k-point, among the states within 0.1 eV of the edge.", "The masses are averaged over magnetic domains.", "The moments are held in their order, which a real crystal may have lost at 300 K. Another order, even of nearly the same energy, can halve or double a heavy mass.", "Values are capped at 50 mₑ. A heavier mass is only rough, and the interpolation's noise can make it far too light.", "These masses can depend strongly on the U, and with the same U two codes differed by a quarter in one of our tests. Real carriers in such a crystal may hop as small polarons, which are left out.", "The remaining notes are on the crystal's structure and ground state.", "The gap in r²SCAN+U may be too narrow, but a U on Mo or W can also open a gap in a crystal that is really a metal.", "r²SCAN+U can choose the wrong magnetic order, or give one to a crystal that really has none."], "caution": "Some of these results are doubtful; see the notes after them.", "structure": {"cell": {"a": 18.86, "b": 5.885, "c": 11.128}, "sites": [["Ba", "4c", 0.025, 0.25, 0.1105], ["Ba", "4c", 0.0657, 0.25, 0.4724], ["Ba", "4c", 0.2548, 0.25, 0.8658], ["Ba", "4c", 0.3256, 0.25, 0.54], ["Ba", "4c", 0.3603, 0.25, 0.1809], ["Al", "4c", 0.1881, 0.25, 0.2296], ["Mo", "4c", 0.0711, 0.25, 0.7947], ["Mo", "4c", 0.4353, 0.25, 0.7903], ["O", "4c", 0.1524, 0.25, 0.687], ["O", "4c", 0.2276, 0.25, 0.087], ["O", "4c", 0.2487, 0.25, 0.3478], ["O", "4c", 0.4036, 0.25, 0.9538], ["O", "4c", 0.4722, 0.25, 0.6136], ["O", "8d", 0.0158, 0.0189, 0.6783], ["O", "8d", 0.0999, 0.0034, 0.8843], ["O", "8d", 0.1346, 0.0052, 0.2419]], "relaxed_in": "r²SCAN+U (U = 2.7 eV on Mo)", "starting_structure": "a guess, made by putting other elements into another crystal's structure, and relaxing or resizing it with learned potentials"}, "values": {"electron_mass_mₑ": 40, "electron_masses_by_direction_mₑ": {"along c": 16, "along a": "over 50", "along b": "over 50"}, "electron_density_of_states_mass_mₑ": 10, "effective_density_of_conduction_states_at_300_K_per_cm3": 7.9e+20, "distance_to_the_next_conduction_band_of_its_spin_eV": 0.0, "hole_mass_mₑ": 11, "hole_masses_by_direction_mₑ": {"along c": 4.8, "along b": 23, "along a": 37}, "hole_density_of_states_mass_mₑ": 6.6, "effective_density_of_valence_states_at_300_K_per_cm3": 4.3e+20, "distance_to_the_next_valence_band_of_its_spin_eV": 0.0}, "ground_state": {"method": "r²SCAN+U", "program": "dft", "energy_above_hull_meV_per_atom": 13, "magnetic_order": "antiferromagnetic"}, "notes_on_the_results": {"notes": ["Electrons: 16.4 mₑ along c, 100 along a and 240 along b, with a harmonic mean of 40.0. Their density-of-states mass, with all bands and valleys, is 9.96 mₑ. At the edge's own wavevector, the next band of its spin lies 0.02 eV higher. Among the states within 0.1 eV of the edge, that vertical distance falls to zero.", "The magnetic cell is twice as large as the crystal's primitive cell. That folds the bands, so the next band can be the same one, brought from another wavevector.", "The remaining notes are on the crystal's structure and ground state.", "A U works against bonds between atoms of Mo or W, and favours moments in their place: in our tests with r²SCAN, it removed the pairs of MoO₂'s measured structure, and took the real La₂Mo₂O₇ from 9 to 67 meV per atom above the hull. This crystal has such bonds, so its energy above the hull is probably too high. Here such atoms have moments and lie near enough to bond, so those moments, the structure and any gap may be false."], "on_the_method": {"known_error": "We have no test on magnets or on bands as narrow as its electrons' and holes', whose masses depend strongly on the functional and the U, and whose real carriers often hop as small polarons."}}, "run_times": {"this_property": ["r²SCAN+U single point with band energies, 8 runs (152 atoms, 18 k-points, spin-polarised): from 4.5 min (bands at 11 k-points) to 31 min (bands at 108 k-points) on 16 vCPUs (Intel Xeon), summing to 2.9 h.", "BoltzTraP2, band interpolation and Boltzmann transport (152 atoms, 40 bands, 61 irreducible k-points): 6 s on 4 vCPUs (Intel Xeon).", "Together these used 47 vCPU-hours."]}}